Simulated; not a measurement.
{"formula": "Mg2InSn2", "space_group": "Cmmm", "property": "relaxed structure and formation energy", "method": {"name": "r²SCAN", "program": "dft", "known_error": "On alloys and other crystals with few anions or none in our tests, it missed measured formation enthalpies by 0.05 eV per atom and volumes by 1.5% on average. Its competing phases and elements may have used any of our builds. Put on one zero, their energies agreed within 0.13 meV per atom in nine of ten, but about one magnetic run in fifty ended in another state."}, "notes": ["A learned potential took the relaxation's first steps, and DFT finished it. No distortion of lower symmetry was looked for, except any that an order of spins or orbitals brings, so the crystal may be unstable against one.", "The values with spin–orbit coupling rest on a further run, with no atom moved. All the others leave it out.", "The hull is built from a list of measured and predicted phases of these elements, in the same method. Most of those were relaxed by a learned potential and then loosely by DFT, which in a few left the potential's cell as it was.", "The states at the Fermi level are averaged over about 0.1 eV.", "The formation energy is relative to hcp Mg, tetragonal In and grey Sn.", "r²SCAN puts grey tin, the reference for Sn, about 0.1 eV per atom too far below white tin, the metal (against the real difference in Mehl et al., arXiv:2010.07168). So a metal's formation energy can be about 0.1 eV too high for each Sn atom, as our fit to measured intermetallics also finds, with a wide scatter. That changes its energy above the hull only where elemental Sn is a competing phase."], "structure": {"cell": {"a": 4.453, "b": 13.355, "c": 4.315}, "sites": [["Mg", "4i", 0, 0.3382, 0], ["In", "2c", 0.5, 0, 0.5], ["Sn", "4j", 0, 0.1617, 0.5]], "relaxed_in": "r²SCAN", "before_relaxation": {"source": "a calculated one from the Alexandria database", "space_group": "Cmmm", "cell": {"a": 4.547, "b": 13.426, "c": 4.308}, "sites": [["Mg", "4i", 0, 0.3367, 0], ["In", "2c", 0.5, 0, 0.5], ["Sn", "4j", 0, 0.1622, 0.5]]}}, "values": {"formation_energy_eV_per_atom": -0.035, "energy_above_hull_meV_per_atom": 121, "cohesive_energy_eV_per_atom": 2.5, "band_gap_eV": 0.0, "states_at_fermi_level_per_eV_per_atom": 0.39, "unenhanced_sommerfeld_coefficient_mJ_per_K2_per_mol_of_atoms": 0.92, "density_g_per_cm3": 5.19, "volume_Å3_per_atom": 25.66, "magnetic_order": "none", "formation_energy_with_spin_orbit_eV_per_atom": -0.036, "band_gap_with_spin_orbit_eV": 0.0, "states_at_fermi_level_with_spin_orbit_per_eV_per_atom": 0.39, "dimensions_of_bonding": 3, "is_polar": false, "nearest_neighbours_Å": {"Mg–In": 3.05, "Mg–Sn": 3.1}, "neighbours": {"Mg": "2 In at 3.05 Å, 6 Sn (4 at 3.10 and 2 at 3.20 Å) and 2 Mg at 3.24 Å", "In": "4 Mg at 3.05 Å and 4 Sn at 3.10 Å", "Sn": "6 Mg (4 at 3.10 and 2 at 3.20 Å), 2 In at 3.10 Å and 2 Sn at 3.24 Å"}, "lowest_mixture_of_other_formulas": [{"formula": "Mg2Sn", "space_group": "Fm-3m", "share_of_atoms": 0.6, "formation_energy_eV_per_atom": -0.26, "structure_is_from": "the Materials Project"}, {"formula": "In", "share_of_atoms": 0.2}, {"formula": "Sn", "share_of_atoms": 0.2}], "energy_above_that_mixture_meV_per_atom": 121}, "notes_on_the_results": {"notes": ["Another structure of this formula, one from Alexandria in space group P4/mbm, lies 33 meV per atom below the crystal. That structure has a formation energy of −0.068 eV per atom and 24.8 Å³ per atom, and is listed with 10 atoms in its primitive cell. On its own mesh of k-points, that structure's gap is zero in r²SCAN.", "No moments survive from a start with parallel spins."]}, "run_times": {"relaxation_and_ground_state": ["The learned potential PET-MAD, first guess at the structure, which DFT may not use (5 atoms): 8 s on 4 vCPUs (AMD EPYC).", "r²SCAN single point, 4 runs (5 atoms): from 7 s (240 k-points, light settings) to 17 s (672 k-points) on 4 vCPUs (Intel Xeon), summing to 42 s.", "r²SCAN relaxation (5 atoms, 288 k-points, 10 steps): 28 s on 4 vCPUs (Intel Xeon).", "r²SCAN relaxation (5 atoms, 672 k-points, 5 steps): 11 s on 16 vCPUs (Intel Xeon).", "r²SCAN single point with band energies (5 atoms, 324 k-points, bands at 289 k-points): 17 s on 4 vCPUs (Intel Xeon).", "r²SCAN single point with density of states (5 atoms, 189 k-points, 1,512-point k-mesh for the density of states): 11 s on 4 vCPUs (Intel Xeon).", "r²SCAN+SOC single point with density of states (5 atoms, 189 k-points, 1,512-point k-mesh for the density of states): 11 s on 16 vCPUs (Intel Xeon).", "Together these used 13 vCPU-minutes."]}}